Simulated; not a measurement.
{"material": "amorphous Tb₀.₆In₀.₄O₁.₅ on monolayer WSe₂", "family": "amorphous insulators on monolayer channels", "design": {"channel": "WSe2", "host": "Tb", "guest": "In", "share": 0.4, "nitrogen": 0}, "what": "one cell of amorphous Tb₀.₆In₀.₄O₁.₅", "formula": "In16Tb24O60", "method": "Quenched from the melt with the learned potential PET-MAD, which also gave the vibrations, and relaxed with its cell in r²SCAN (our DFT code). The gap with vibrations is from one snapshot, so its difference from the gap at rest is noisy. A gap is at Γ. It passes over one filled level for every 20 anions, and up to as many empty ones that are spread over fewer than ten atoms. The optical permittivity is from r²SCAN in VASP.", "check_against_measurements": {"summary": "This method failed its check, against 20 barriers for holes by photoemission on MoS₂ and WS₂ of one or more layers. A change of insulator was 1.31 eV off (root mean square), where 0.5 was allowed and predicting no change gives 1.28. The values were 1.0 eV off, and the worst, one each of TiO₂ and ZnO, 2.5 eV. Three changes of channel on silica were 0.95 eV off, against 0.57. Six conduction edges by internal photoemission were from 0.4 eV too low to 1.4 eV too high. These figures are from before hydrogen was tethered to the anions in the melt. The channel's gap, which the barrier for electrons subtracts, is unchecked, as are the density, the permittivity and the bonds.", "properties": {}}, "known_limit": "Where our DFT code holds a lanthanide's 4f shell in the core, it uses pslibrary's PAW files with an added f projector. That projector was set by agreement with VASP, so a repeat in VASP isn't wholly independent.", "caveats": ["The learned potential treated Tb as Y. DFT has Tb with its 4f shell in the core, so the edges leave out any 4f levels.", "By our own rule, a cell is partly crystallised if its cations' strongest Bragg peak is over half a perfect crystal's. Glassy ones have 0.15 to 0.4 of it, and some lie between.", "The hybrid's gaps of these glasses can miss those of real films by about 2 eV either way. Silica's is 9.9 eV against a measured 8.9 (Afanas'ev and Stesmans, 2000)."], "quench_ps": 13.8, "partly_crystallised": false, "density_g_cm3": 7.543, "optical_permittivity_zz": 4.039, "gap_ev": {"r2scan": 2.759, "hse06": 3.709, "dielectric_dependent_pbe0": 4.42, "dielectric_dependent_pbe0_with_vibrations": 4.204}, "cations": {"In": {"anions_around": 5.0, "median_bond_angstrom": 2.134}, "Tb": {"anions_around": 6.708, "median_bond_angstrom": 2.32}}, "largest_force_left_ev_angstrom": 0.024, "structure_from_learned_potential": {"lattice_angstrom": [[11.298, 0.0, 0.0], [0.0, 11.298, 0.0], [0.0, 0.0, 11.298]], "sites_fractional": [["O", 0.4759, 0.0923, 0.7365], ["In", 0.0522, 0.4094, 0.0353], ["Tb", 0.3674, 0.1141, 0.1381], ["In", 0.8572, 0.9829, 0.8473], ["O", 0.94, 0.3337, 0.1628], ["O", 0.4141, 0.2063, 0.9605], ["O", 0.8808, 0.0981, 0.6809], ["In", 0.5731, 0.2009, 0.8564], ["In", 0.3059, 0.3581, 0.8964], ["Tb", 0.4165, 0.7651, 0.8668], ["O", 0.4378, 0.9412, 0.964], ["O", 0.8837, 0.3539, 0.6744], ["In", 0.8262, 0.7247, 0.3429], ["Tb", 0.8105, 0.2389, 0.0474], ["O", 0.0103, 0.8681, 0.5371], ["O", 0.1467, 0.2631, 0.9334], ["O", 0.3082, 0.6282, 0.7362], ["O", 0.2435, 0.7354, 0.9641], ["Tb", 0.768, 0.2399, 0.5629], ["O", 0.25, 0.8823, 0.4934], ["Tb", 0.6079, 0.9274, 0.0553], ["In", 0.9934, 0.4361, 0.5444], ["O", 0.4112, 0.4765, 0.988], ["O", 0.7543, 0.6004, 0.6822], ["O", 0.2215, 0.0112, 0.0131], ["Tb", 0.0071, 0.2312, 0.7754], ["O", 0.169, 0.5043, 0.931], ["Tb", 0.4771, 0.2353, 0.5955], ["O", 0.1489, 0.7591, 0.2329], ["In", 0.5072, 0.4487, 0.4176], ["O", 0.664, 0.3289, 0.9543], ["O", 0.3108, 0.8765, 0.7423], ["Tb", 0.8441, 0.9739, 0.5122], ["O", 0.7697, 0.7895, 0.5027], ["O", 0.9115, 0.8859, 0.3257], ["O", 0.2306, 0.6054, 0.4703], ["O", 0.3595, 0.3275, 0.7262], ["In", 0.1428, 0.6524, 0.8208], ["O", 0.2766, 0.9755, 0.256], ["O", 0.8137, 0.601, 0.9133], ["O", 0.653, 0.55, 0.1478], ["Tb", 0.7708, 0.4356, 0.8083], ["Tb", 0.6383, 0.1594, 0.298], ["O", 0.1598, 0.0859, 0.7178], ["Tb", 0.5437, 0.3962, 0.1059], ["O", 0.7005, 0.3106, 0.1988], ["In", 0.2558, 0.8553, 0.1112], ["O", 0.9147, 0.3543, 0.915], ["O", 0.6023, 0.7513, 0.9578], ["In", 0.7138, 0.7254, 0.8177], ["O", 0.6057, 0.2946, 0.4509], ["O", 0.6988, 0.797, 0.2048], ["Tb", 0.5392, 0.6809, 0.2557], ["O", 0.9418, 0.6054, 0.4499], ["O", 0.4543, 0.2627, 0.2256], ["O", 0.2014, 0.218, 0.188], ["O", 0.1244, 0.3211, 0.6353], ["O", 0.6481, 0.0543, 0.5469], ["O", 0.0799, 0.1007, 0.4456], ["In", 0.2032, 0.1772, 0.5535], ["O", 0.1054, 0.3865, 0.3936], ["O", 0.9433, 0.1119, 0.9429], ["O", 0.3529, 0.3515, 0.4761], ["O", 0.5505, 0.7869, 0.7075], ["O", 0.5165, 0.0155, 0.2321], ["Tb", 0.7941, 0.457, 0.2807], ["Tb", 0.9287, 0.709, 0.6251], ["Tb", 0.1077, 0.9244, 0.3563], ["Tb", 0.0994, 0.5973, 0.3287], ["O", 0.8929, 0.6151, 0.2079], ["In", 0.1442, 0.9103, 0.6578], ["Tb", 0.3447, 0.7273, 0.5645], ["O", 0.3641, 0.1101, 0.5], ["In", 0.6097, 0.9657, 0.7019], ["O", 0.7908, 0.8653, 0.7234], ["In", 0.0947, 0.131, 0.0587], ["O", 0.4081, 0.7472, 0.1371], ["O", 0.8161, 0.1267, 0.3915], ["In", 0.8629, 0.9509, 0.1636], ["Tb", 0.6241, 0.6714, 0.5543], ["O", 0.0602, 0.5635, 0.6694], ["Tb", 0.267, 0.4686, 0.6141], ["O", 0.489, 0.7778, 0.431], ["O", 0.6724, 0.0372, 0.8748], ["O", 0.868, 0.3532, 0.4293], ["O", 0.4657, 0.5561, 0.5627], ["O", 0.0048, 0.0613, 0.2005], ["O", 0.6415, 0.2946, 0.7084], ["Tb", 0.9885, 0.2243, 0.3285], ["O", 0.1646, 0.484, 0.1777], ["O", 0.0417, 0.7972, 0.7698], ["O", 0.4238, 0.5079, 0.2545], ["Tb", 0.3179, 0.047, 0.8425], ["Tb", 0.2949, 0.5899, 0.0867], ["In", 0.7705, 0.6766, 0.0713], ["O", 0.824, 0.8656, 0.0036], ["Tb", 0.2758, 0.3577, 0.2927], ["O", 0.7309, 0.0755, 0.1305], ["O", 0.6616, 0.5692, 0.3876], ["Tb", 0.4098, 0.9571, 0.3942]]}, "structure_after_r2scan": {"lattice_angstrom": [[11.377, 0.165, -0.031], [0.165, 11.41, -0.165], [-0.031, -0.165, 11.217]], "sites_fractional": [["O", 0.4762, 0.0934, 0.7341], ["In", 0.0458, 0.4138, 0.0357], ["Tb", 0.3693, 0.1106, 0.138], ["In", 0.8586, 0.9835, 0.8471], ["O", 0.9424, 0.33, 0.163], ["O", 0.4118, 0.2068, 0.9609], ["O", 0.8816, 0.0967, 0.6829], ["In", 0.5718, 0.2009, 0.8569], ["In", 0.2996, 0.3563, 0.8972], ["Tb", 0.4178, 0.7636, 0.8736], ["O", 0.4415, 0.9423, 0.9649], ["O", 0.8825, 0.3536, 0.6764], ["In", 0.827, 0.7289, 0.3361], ["Tb", 0.8093, 0.2377, 0.0479], ["O", 0.0124, 0.8644, 0.5337], ["O", 0.1437, 0.2657, 0.9382], ["O", 0.3049, 0.6287, 0.7368], ["O", 0.2396, 0.737, 0.9623], ["Tb", 0.7678, 0.2397, 0.5633], ["O", 0.2523, 0.8862, 0.4944], ["Tb", 0.6138, 0.9276, 0.0568], ["In", 0.9904, 0.4347, 0.5477], ["O", 0.4031, 0.4735, 0.9902], ["O", 0.7577, 0.6019, 0.6798], ["O", 0.2236, 0.0116, 0.0122], ["Tb", 0.006, 0.2295, 0.7764], ["O", 0.1604, 0.5078, 0.9322], ["Tb", 0.4774, 0.2384, 0.5949], ["O", 0.1537, 0.7535, 0.2293], ["In", 0.5076, 0.4509, 0.4182], ["O", 0.6621, 0.3281, 0.9552], ["O", 0.3114, 0.8739, 0.7425], ["Tb", 0.8442, 0.9744, 0.5111], ["O", 0.7685, 0.7918, 0.4981], ["O", 0.9141, 0.8843, 0.3199], ["O", 0.2302, 0.6094, 0.4705], ["O", 0.3569, 0.3307, 0.7261], ["In", 0.1403, 0.6551, 0.8217], ["O", 0.2791, 0.9725, 0.2566], ["O", 0.8196, 0.6032, 0.9097], ["O", 0.6528, 0.5454, 0.1433], ["Tb", 0.7673, 0.4364, 0.81], ["Tb", 0.6396, 0.1597, 0.2984], ["O", 0.1596, 0.0851, 0.7196], ["Tb", 0.5396, 0.3939, 0.1073], ["O", 0.701, 0.3103, 0.2023], ["In", 0.2537, 0.8558, 0.1099], ["O", 0.9093, 0.3541, 0.9176], ["O", 0.6068, 0.7479, 0.9585], ["In", 0.7187, 0.7296, 0.8166], ["O", 0.6062, 0.296, 0.4535], ["O", 0.6958, 0.7917, 0.2039], ["Tb", 0.5368, 0.6784, 0.2513], ["O", 0.9354, 0.6031, 0.4458], ["O", 0.4549, 0.2618, 0.2257], ["O", 0.2018, 0.2134, 0.1962], ["O", 0.1229, 0.3205, 0.6393], ["O", 0.6496, 0.0545, 0.5466], ["O", 0.0801, 0.0994, 0.4496], ["In", 0.2029, 0.174, 0.5588], ["O", 0.106, 0.3891, 0.3976], ["O", 0.9459, 0.1111, 0.9442], ["O", 0.3575, 0.3578, 0.4756], ["O", 0.5515, 0.7906, 0.7099], ["O", 0.5195, 0.0144, 0.2318], ["Tb", 0.7965, 0.4573, 0.2825], ["Tb", 0.9274, 0.7113, 0.6226], ["Tb", 0.1101, 0.9233, 0.356], ["Tb", 0.0969, 0.5979, 0.3316], ["O", 0.8926, 0.6108, 0.2031], ["In", 0.143, 0.9094, 0.6589], ["Tb", 0.3466, 0.7285, 0.5678], ["O", 0.3634, 0.1145, 0.4975], ["In", 0.6107, 0.9657, 0.7004], ["O", 0.7917, 0.8658, 0.7215], ["In", 0.0966, 0.1336, 0.0601], ["O", 0.4083, 0.7448, 0.1258], ["O", 0.8194, 0.1261, 0.3918], ["In", 0.872, 0.9539, 0.1582], ["Tb", 0.6261, 0.6735, 0.5518], ["O", 0.0607, 0.5653, 0.6656], ["Tb", 0.2615, 0.4717, 0.6137], ["O", 0.4886, 0.7761, 0.4295], ["O", 0.6734, 0.0386, 0.8755], ["O", 0.8684, 0.3515, 0.4316], ["O", 0.4682, 0.5615, 0.5642], ["O", 0.0125, 0.0573, 0.2001], ["O", 0.6402, 0.2929, 0.7111], ["Tb", 0.9927, 0.2233, 0.3302], ["O", 0.1617, 0.4814, 0.1788], ["O", 0.041, 0.8015, 0.7691], ["O", 0.4226, 0.5093, 0.2527], ["Tb", 0.3208, 0.0462, 0.8413], ["Tb", 0.2858, 0.5921, 0.0888], ["In", 0.7661, 0.6695, 0.0701], ["O", 0.824, 0.8679, 0.9998], ["Tb", 0.2766, 0.3592, 0.2932], ["O", 0.7346, 0.0754, 0.1323], ["O", 0.6573, 0.5641, 0.3852], ["Tb", 0.4126, 0.9562, 0.3949]]}, "run_times": ["r²SCAN and HSE06 on the channel in our DFT code, 2 runs (3 to 12 atoms): 24 to 45 s each on 16 vCPUs (AMD EPYC, Intel Xeon).", "melt, quench and vibrations of the glass with PET-MAD, 6 runs (100 atoms): 1,605 to 2,419 s each on 4 vCPUs (AMD EPYC).", "r²SCAN relaxation of the glass in our DFT code, 6 runs (100 atoms): 94 to 527 s each on 16 vCPUs (AMD EPYC).", "levels of the glass in our DFT code, once with HSE06 and twice with dielectric-dependent PBE0, 6 runs (100 atoms): 306 to 399 s each on 16 vCPUs (AMD EPYC, Intel Xeon).", "melt and quench of the film with PET-MAD, 16 runs (137 atoms): 2,059 to 2,475 s each on 4 vCPUs (AMD EPYC).", "relaxation of the sheet on the film with PET-MAD and D3, 16 runs (173 atoms): 570 to 3,611 s each on 4 vCPUs (AMD EPYC).", "r²SCAN+rVV10 relaxation of the stack in our DFT code, 16 runs (173 atoms): 100 to 329 s each on 16 vCPUs (AMD EPYC, Intel Xeon)."]}